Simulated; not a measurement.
{"formula": "C12H24Br2CaN6O7", "space_group": "C2", "property": "refractive index and optical absorption", "method": {"name": "r²SCAN+rVV10 by independent particles, moved to HSE06's gap, without excitons, local fields, phonons or spin–orbit coupling", "program": "dft", "known_error": "In our tests on 54 crystals with direct gaps over 1.2 eV, it missed the refractive index measured below the gap by 3% on average, while Abbe numbers were about a quarter too high, and absorption near the edge was often only half the measured."}, "notes": ["Local fields would lower the index and the absorption most for light polarised perpendicular to its chains.", "Coordinates of k are in the reciprocal axes of the conventional cell.", "The remaining notes are on the crystal's structure and ground state.", "The gap in r²SCAN+rVV10 is typically 20 to 30% too narrow, by our tests."], "structure": {"cell": {"a": 20.806, "b": 5.025, "c": 10.994, "beta": 116.54}, "sites": [["Ca", "2a", 0, 0.0146, 0], ["C", "4c", 0.0744, 0.5194, 0.9181], ["C", "4c", 0.099, 0.39, 0.8201], ["C", "4c", 0.1791, 0.325, 0.8983], ["C", "4c", 0.2107, 0.2025, 0.8143], ["C", "4c", 0.2244, 0.9172, 0.6811], ["C", "4c", 0.2305, 0.7824, 0.2018], ["O", "2b", 0, 0.9662, 0.5], ["O", "4c", 0.0603, 0.7636, 0.9036], ["O", "4c", 0.0727, 0.3703, 0.008], ["O", "4c", 0.0903, 0.9436, 0.226], ["N", "4c", 0.0858, 0.5706, 0.7049], ["N", "4c", 0.1832, 0.9729, 0.7408], ["N", "4c", 0.2229, 0.5986, 0.2864], ["H", "4c", 0.0331, 0.0832, 0.4856], ["H", "4c", 0.0341, 0.6406, 0.6613], ["H", "4c", 0.0685, 0.2072, 0.7794], ["H", "4c", 0.0791, 0.7987, 0.2724], ["H", "4c", 0.0991, 0.0962, 0.2868], ["H", "4c", 0.0934, 0.4761, 0.6292], ["H", "4c", 0.1207, 0.7386, 0.7316], ["H", "4c", 0.1839, 0.1915, 0.9805], ["H", "4c", 0.1832, 0.5956, 0.316], ["H", "4c", 0.1934, 0.9454, 0.1607], ["H", "4c", 0.2083, 0.5067, 0.9456], ["H", "4c", 0.2173, 0.7507, 0.6142], ["Br", "4c", 0.0981, 0.4331, 0.4187]], "relaxed_in": "r²SCAN+rVV10", "starting_structure": "a measured one from the Crystallography Open Database"}, "values": {"refractive_index_at_long_wavelengths": 1.65, "electronic_permittivity": 2.72, "refractive_index_at_589_nm": 1.67, "refractive_index_at_589_nm_by_polarisation": {"at 56° from c": 1.59, "along b": 1.7, "at 30° from a": 1.72}, "birefringence_at_long_wavelengths": 0.126, "birefringence_at_589_nm": 0.134, "abbe_number": 42, "onset_of_direct_absorption_at_1_per_μm_eV": 5.86, "onset_above_band_gap_eV": 0.21, "onset_of_direct_absorption_at_10_per_μm_eV": 5.86, "direct_absorption_at_589_nm_per_μm": 0, "efficiency_of_an_ideal_solar_cell_0.5_μm_thick_by_direct_absorption_percent": 0.0}, "ground_state": {"method": "r²SCAN+rVV10", "program": "dft", "energy_above_hull_meV_per_atom": 126, "magnetic_order": "none"}, "notes_on_the_results": {"notes": ["Every transition is moved up by 0.91 eV, which makes the least direct gap 5.86 eV, as in HSE06. The band gap in HSE06 is 5.65 eV, and without phonons nothing is absorbed between the two.", "The transition across r²SCAN+rVV10's least direct gap, at a point near k = (0.08, 0.52, −0.01), is allowed: its Kane energy 2|p|²/m is 1.38 eV, as a mean over polarisations. Several states lie at each end, and the Kane energy is summed over those at one end.", "The polarisations' onsets lie close together: their spread, from where one reaches 1 per μm to where all do, is 0.04 eV.", "Up to 13 eV, the mean ε₂, smoothed, has 6 peaks, of which the lowest in energy and the most prominent are 1.7 at 6.2 eV, 2.2 at 7.1 eV, 2.6 at 7.7 eV and 2.6 at 10.8 eV.", "The onsets share the error of HSE06's gap. In our tests on crystals other than halides to which it gave 4 to 6 eV, HSE06 missed 14 measured band gaps by 0.4 eV on average, nearly always too narrow, and 28 edges of absorption by as much, either way."]}, "run_times": {"this_property": ["HSE06 single point with band energies (52 atoms, 15 k-points, bands at 7 k-points): 73 s on 16 vCPUs (AMD EPYC).", "r²SCAN+rVV10 single point with independent-particle optics, 2 runs (52 atoms, 36 k-points): 38 s (1 k-point for the optics, 90 empty bands) and 7.5 min (130 empty bands) on 16 vCPUs (AMD EPYC).", "Together these used 2.5 vCPU-hours."]}}